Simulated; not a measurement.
{"formula": "C8H20Cl3NPd", "space_group": "Immm", "property": "band gap", "method": {"name": "HSE06, without phonons or spin–orbit coupling, but for the values that name the coupling", "program": "dft", "known_error": ""}, "notes": ["If this gap lies between the filled and the empty d levels of Pd, excitations within that shell can absorb light far below it.", "Coordinates of k are in the reciprocal axes of the conventional cell."], "structure": {"cell": {"a": 8.648, "b": 12.144, "c": 12.825}, "sites": [["N", "4i", 0, 0, 0.2494], ["H", "8l", 0, 0.2727, 0.3272], ["H", "8m", 0.379, 0, 0.1652], ["H", "16o", 0.1016, 0.0911, 0.3701], ["H", "16o", 0.1021, 0.2227, 0.2178], ["H", "16o", 0.1245, 0.0724, 0.1275], ["H", "16o", 0.184, 0.4271, 0.2241], ["Pd", "4g", 0, 0.3601, 0], ["C", "8l", 0, 0.0997, 0.3206], ["C", "8l", 0, 0.21, 0.2662], ["C", "8m", 0.138, 0, 0.1769], ["C", "8m", 0.2947, 0, 0.2284], ["Cl", "4f", 0.1836, 0.5, 0], ["Cl", "8n", 0.1966, 0.2337, 0]], "relaxed_in": "r²SCAN+rVV10", "starting_structure": "a measured one from the Crystallography Open Database"}, "values": {"band_gap_eV": 3.35, "gap_type": "indirect", "valence_top_at": "zone-boundary point k = (0, 0.5, 0.5)", "conduction_bottom_at": "zone-boundary point k = (0.5, 0, 0.5)", "least_direct_gap_eV": 3.39, "least_direct_gap_at": "zone-boundary point k = (0.5, 0.5, 0)", "band_gap_with_spin_orbit_eV": 3.32}, "ground_state": {"method": "r²SCAN+rVV10", "program": "dft", "energy_above_hull_meV_per_atom": 73, "band_gap_eV": 1.93, "magnetic_order": "none"}, "notes_on_the_results": {"notes": ["The gap with spin–orbit coupling is HSE06's, less the 0.03 eV that the coupling takes from the gap in r²SCAN on this structure.", "The remaining notes are on the crystal's structure and ground state.", "Its volume ends 6% smaller than in the measured structure from which it began. The calculation leaves out thermal and zero-point expansion."]}, "run_times": {"this_property": ["HSE06 single point with band energies (66 atoms, 3×3×3 k-mesh, bands at 7 k-points): 57 s on 32 vCPUs (Intel Xeon).", "r²SCAN single point, 2 runs (66 atoms): 8 s (3×3×3 k-mesh) and 15 s (72 k-points) on 16 vCPUs (AMD EPYC).", "r²SCAN single point with band energies, 2 runs (66 atoms, 3×3×3 k-mesh): 18 s (bands at 39 k-points) and 19 s (bands at 44 k-points) on 16 vCPUs (AMD EPYC).", "r²SCAN+SOC single point with band energies (66 atoms, 3×3×3 k-mesh, with a search for the band edges over many further k-points): 25 s on 16 vCPUs (Intel Xeon).", "Together these used 53 vCPU-minutes.", "Of these, the runs added for a study of the band edges with spin–orbit coupling (methods run: r²SCAN, r²SCAN+SOC) used 23 vCPU-minutes.", "A calculation may also rest on runs that weren't added for it."]}}